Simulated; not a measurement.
{"formula": "Ba3SrMg8", "space_group": "P3m1", "property": "optical response and colour of a metal", "method": {"name": "r²SCAN", "program": "dft", "known_error": "In our tests on 21 metals, its reflectance near 633 nm missed the measured one by 4 percentage points in the median, but by 19 to 28 in copper, TiN and AuAl₂, and in an earlier test by 38 in VN."}, "notes": ["The spectrum is that of independent particles, without local fields or spin–orbit coupling. The free electrons' damping isn't calculated, but taken as 0.1 eV. The transitions between bands are smeared by 0.1 eV, and their lifetimes, which would smooth peaks and dips, are left out.", "A reflectance is a flat surface's at normal incidence, and the colour is that of its mirror reflection in daylight. They and ε are means over polarisations. The film is free-standing and has that mean ε, and the sunlight is AM1.5G. The sphere is far smaller than the wavelength, and a value for a range is a mean over photon energy.", "The lowest plasmon is taken as the first energy at which ε₁ rises through zero with an ε₂ under 2, or under 5 if that zero is sharp. The strongest peak of energy loss can lie far higher. Over 8 eV ε₁ often grazes zero, so the plasmon can be many eV wide, and another zero could have counted. Its energy hasn't been tested against measurement."], "caution": "The crystal's structure or ground state is in some doubt; see the notes after the results.", "values": {"unscreened_plasma_energy_of_free_electrons_eV": 2.78, "least_unscreened_plasma_energy_over_polarisations_eV": 1.79, "polarisation_of_plasmon_and_onset": "across c", "lowest_plasmon_eV": 8.87, "interband_onset_eV": null, "reflectance_percent": {"450 nm": 58, "550 nm": 58, "633 nm": 70, "650 nm": 72}, "permittivity_at_633_nm": {"ε1": -10, "ε2": 8.4}, "interband_ε2": {"0.5 eV": 79, "0.75 eV": 65, "1 eV": 44, "1.25 eV": 30, "1.5 eV": 17, "2 eV": 8.0, "3 eV": 6.4, "5 eV": 1.8}, "plasmonic_quality_−ε1/ε2_at_633_nm": 1.2, "colour_CIELAB": {"L*": 82, "a*": 4, "b*": 2, "C*": 5}, "sunlight_absorbed_by_an_opaque_piece_percent": 31, "daylight_through_a_10_nm_film_percent": 40, "width_of_hyperbolic_range_eV": 0.0, "absorption_of_a_small_sphere_in_water_um2_per_um3": {"400 to 700 nm": 29, "700 to 1350 nm": 4.4}, "mean_interband_ε2_from_800_to_2500_nm": 45}, "structure": {"cell": {"a": 6.619, "c": 10.536}, "sites": [["Ba", "1a", 0, 0, 0], ["Ba", "1a", 0, 0, 0.3883], ["Ba", "1b", "1/3", "2/3", 0.5016], ["Sr", "1b", "1/3", "2/3", 0.8853], ["Mg", "1c", "2/3", "1/3", 0.4423], ["Mg", "1c", "2/3", "1/3", 0.9438], ["Mg", "3d", 0.5044, 0.4956, 0.1909], ["Mg", "3d", 0.8279, 0.1721, 0.6955]], "relaxed_in": "r²SCAN", "starting_structure": "a guess, made by putting other elements into another crystal's structure, and relaxing or resizing it with learned potentials"}, "ground_state": {"method": "r²SCAN", "program": "dft", "energy_above_hull_meV_per_atom": 3, "magnetic_order": "none"}, "notes_on_the_results": {"notes": ["The free electrons' plasma energy is 2.78 eV (3.2 across c and 1.8 along c). The plasmon is given for light polarised across c, where the crystal conducts best. With the transitions between bands, the lowest plasmon lies at 8.87 eV, where that polarisation's ε₁ rises through zero and ε₂, with the free electrons' part, is 0.23.", "For light polarised across c, the ε₂ of the transitions between bands is already over 1 at 0.3 eV, the lowest energy that is looked at, so no onset is given. A clear window, in which it stays under 1 just above the plasmon, is looked for only where the plasmon lies under 5 eV.", "At 633 nm, depending on the polarisation, it reflects 68% across c and 75% along c, a contrast of 7 points.", "The absorption of a small sphere of it in water has no strong, clear peak between 0.5 and 5 eV, but rises to 243 μm² per μm³ by 5 eV. The sphere's plasmon needs ε₁ near −3.5 and a small ε₂.", "From 0.3 eV, the lowest energy that is looked at, to 0.40 eV, ε₁ is negative for one polarisation and positive for another. But to count as hyperbolic it has to be larger in size than ε₂ in both, and no such range is 0.05 eV wide. Within that stretch it comes nearest at 0.30 eV, where ε is −92 + 172i across c and 8.4 + 167i along c.", "The remaining notes are on the crystal's structure and ground state.", "Learned potentials relaxed some other structures of this formula and put them higher, and DFT didn't calculate them, so one may still be lower."]}, "run_times": {"this_property": ["r²SCAN single point with independent-particle optics (12 atoms, 196 k-points, 189 bands, k·p interpolation between the k-points): 2.9 min on 4 vCPUs (AMD EPYC)."]}}